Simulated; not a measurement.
{"film": "amorphous In–Ga–Zn oxide (In:Ga:Zn = 4:1:1)", "defect": "two added H, from a split H₂", "method": "Plane-wave PAW DFT in VASP 6.6.1, with the potentials In_d, Ga_d_GW, Zn, O and H, at 450 eV, in a periodic amorphous cell of about 72 metal atoms, made self-consistent at the one k-point (¼, ¼, ¼). Each run begins with a rough one in PBEsol, which in a charged cell gives a BRMIX warning, as it starts from neutral atoms. Every run is a single point at a structure that r²SCAN relaxed in our DFT code, in a cell that a learned potential had quenched. A defect's structure is a minimum from a search about one site. It needn't be the lowest there, nor its charge the stable one. The cell has one defect for about 100 O, and a uniform background cancels any charge. Its O are matched to the perfect film's by the least movement, which also names any vacant site, and a distance from the defect is from the nearest of that site and its H. r²SCAN and LAK are meta-GGAs, and HSE06 is a screened hybrid. A shift is a core electron's binding energy, as XPS sees it, less its element's mean in the perfect cell. An initial-state shift has no hole, and is that of the depth of r²SCAN's 1s level, for the metals too. A shift with the hole comes from the cost in total energy of taking an electron from one atom's O 1s, In 3d, Ga 2p or Zn 2p shell and out of the cell, while the valence electrons relax, without spin, and the atoms and the other core electrons are held. That cost less the 1s level's depth is set against its mean over eight O, or two atoms of that metal, drawn at random from the perfect cell, and the difference is added to the initial-state shift. A defect's cell is aligned with the perfect one on the levels of the half of the atoms that lie furthest from the defect. The atoms described are any hydroxyl's O, the nearest metal to any H on metal and, where electrons are trapped, the nearby metal or pair of metals whose spheres gain most s electrons in r²SCAN. Beside an H, those must also match the metals that hold the electrons in our DFT code. If that leaves no O or no metal, the most changed one is added, which is that within 4 Å whose 1s level the defect moves most, up or down. In, Ga and Zn count as bonded to O within 2.65, 2.35 and 2.5 Å, and to H within 2.45, 2.2 and 2.25, and H to O within 1.3.", "film's_making": "The film is modelled by 7 cubic, periodic and stoichiometric cells of 174 atoms, with no surface and no hydrogen of their own. A learned potential cooled each from a melt, at 10 K/ps from 1,900 to 700 K, at no pressure. 1 more of this film's cells was dropped for beginning to crystallise. r²SCAN relaxed the cells to zero pressure, though a cube keeps a shear stress of about 1 GPa, and aged them: it put a vacancy (neutral, and +2) or a proton at each O, or a hydride beside each metal atom, relaxed, undid that and relaxed again, and kept any form that was over 0.04 eV lower with no O–O or metal–metal bond. A wider search can still find lower ones. A sputtered or ALD film isn't made so, and its structure may differ.", "known_errors": "An initial-state shift can have the wrong sign beside a defect: in our first 450 or so defects, r²SCAN's hole added 0.4 to 1.0 eV at a hydroxyl, and took 0.3 to 1.0 eV from a metal with trapped electrons, 0.2 ± 0.1 from a hydride's metal and 0.1 ± 0.2 from an O beside a vacancy. Beside a charged defect that was alone, with no free carriers, the shifts would be roughly 0.2 eV higher for each positive charge and lower for each negative one, which can be 100% of them, and that isn't added. The few drawn atoms leave the zero of the shifts with a hole unsure by about 0.04 eV, or 8% of a shift of 0.5 eV. In five defects' cells, a cutoff of 600 eV or four k-points moved r²SCAN's shifts by at most 0.01 eV, or 2% of their mean size. Between gases, such shifts were within about 5% of those of PySCF with all electrons, though each metal had only two or three gases. No larger cell was tried, and no second code has repeated a film.", "lab_check": "Against hydroxyls' measured O 1s shifts in eight crystalline hydroxides and oxyhydroxides, r²SCAN's were 14% (0.16 eV) off on average, mostly too small, which passes our bar of 25%. LAK's and HSE06's were 12% off. In amorphous InGaZnO₄, ZnGa₂O₄ and ZnAl₂O₄, seven separations of O 1s from a metal's line, less the same in that metal's own oxide, were 92% (0.23 eV) off in r²SCAN, which misses that bar, though the sources themselves scatter by 0.1 to 0.3 eV. The shifts of metal–metal bonds in GaSe and InSe had the right sign and were 33% too small, but are too few for a test. No shift at a vacancy or a hydride was checked.", "series": "XPS shifts: split H₂ molecules in amorphous In–Ga–Zn oxide (In:Ga:Zn = 4:1:1)", "cell": {"name": "cell 4, site 170", "atoms_with_no_defect": "In48 Ga12 Zn12 O102", "side_Å": 13.05, "film's_density_g/cm³": 6.37}, "charge": "0", "hydrogen_is": "one H on metal and a hydroxyl", "atoms_within_4_Å_of_the_defect_or_described_below,_by_their_numbers_in_this_cell,_xyz_in_Å": "H 174: 0.00 0.00 0.00; H 175: 1.45 -0.58 0.42; O 170: -0.70 0.41 -0.56; In 28: 1.97 -2.25 0.07; O 79: -0.65 0.43 2.25; In 38: 0.29 2.42 -0.86; In 32: -1.25 -1.32 -1.86; In 29: -2.33 0.69 0.96; O 169: 2.23 1.71 -0.58; In 16: 1.35 -0.39 3.08; O 129: -0.11 -2.63 -0.60; O 104: 1.91 -2.39 2.39; O 127: 4.14 -1.04 -0.03; O 91: 2.58 1.15 2.26; In 46: 3.93 0.94 0.63; O 81: -2.69 -1.36 1.42; O 86: 2.77 -2.42 -2.04; O 163: 0.16 3.23 1.21; Zn 65: 0.10 2.17 2.82; In 18: 4.01 -0.56 -2.17; O 120: 0.34 1.90 -3.22; In 20: -2.08 -3.15 0.47; O 109: 3.46 -3.82 0.15; O 108: -2.28 -0.02 -3.15; O 83: -3.77 0.87 -0.60; O 139: -1.46 3.27 -1.59; O 144: -0.16 -1.66 -3.62; In 45: -1.94 -1.01 3.34", "atoms": [{"line": "O 1s of atom 170", "is": "a hydroxyl's O", "neighbours_(and_how_many_O_each_metal_has)": "In at 2.23 Å (5 O), In at 2.24 Å (6 O), In at 2.27 Å (6 O); H at 0.987 Å", "from_the_defect_Å": 0.99, "in_the_perfect_film": "In at 2.05 Å (5 O), In at 2.06 Å (5 O), In at 2.07 Å (6 O)", "moved_from_there_Å": 0.16, "initial-state_shift_in_r²SCAN_eV": 1.29, "of_which_the_change_from_the_perfect_film_eV": 1.65, "shift_with_the_hole_eV": {"r²SCAN": 1.83, "LAK": 1.97, "HSE06": 1.86}}, {"line": "In 3d of atom 28", "is": "the nearest metal to an H on metal", "neighbours": "O at 2.16, 2.22, 2.27, 2.32 and 2.49 Å; H at 1.78 Å; nearest metal Zn at 3.15 Å", "from_the_defect_Å": 1.78, "in_the_perfect_film": "O at 2.10, 2.14, 2.20, 2.24 and 2.24 Å; nearest metal Zn at 3.20 Å", "moved_from_there_Å": 0.24, "initial-state_shift_in_r²SCAN_eV": 0.29, "of_which_the_change_from_the_perfect_film_eV": -0.32, "shift_with_the_hole_eV": {"r²SCAN": 0.08, "LAK": 0.09, "HSE06": 0.03}}], "other_atoms_within_4_Å": {"columns": "the atom (and its neighbours), its distance from the defect in Å, its initial-state shift in r²SCAN, and the change in that from the perfect film, in eV", "rows": ["O 79 (In3Zn) 2.39 -0.12 0.04", "In 38 (6 O) 2.59 0.03 0.19", "In 32 (5 O) 2.60 -0.07 0.28", "In 29 (6 O, was 5 O) 2.62 0.15 0.08", "O 169 (In2Ga, was In3Ga) 2.62 -0.38 0.09", "In 16 (6 O) 2.67 0.20 0.06", "O 129 (In3Zn) 2.70 -0.23 -0.33", "O 104 (In4) 2.71 0.03 -0.36", "O 127 (In4) 2.76 0.37 -0.23", "O 91 (In3, was In3Zn) 2.77 -0.36 -0.18", "In 46 (6 O) 2.92 -0.10 0.01", "O 81 (In3, was In4) 3.34 -0.29 -0.29", "O 86 (In2GaZn) 3.35 0.07 -0.13", "O 163 (In3Zn) 3.45 0.20 -0.23", "Zn 65 (4 O, was 5 O) 3.56 0.55 0.04", "In 18 (5 O, was 6 O) 3.64 0.19 -0.04", "O 120 (In3Zn) 3.75 -0.48 -0.08", "In 20 (6 O) 3.81 -0.84 -0.23", "O 109 (In2Zn2) 3.82 0.02 -0.03", "O 108 (In4) 3.89 -0.12 0.12", "O 83 (In4) 3.92 0.23 -0.02", "O 139 (In4) 3.92 -0.14 0.17", "O 144 (In2Ga2) 3.98 0.07 -0.10", "In 45 (5 O) 3.99 -0.43 -0.03"]}, "initial-state_shifts_in_r²SCAN_of_the_cell's_101_O_other_than_a_hydroxyl's": {"mean_change_from_the_perfect_film_of_the_15_within_4_Å_eV": -0.1, "greatest_eV": {"here": 0.77, "at_the_same_sites_in_the_perfect_film": 0.64}, "number_over_+0.8_eV": {"here": 0, "at_the_same_sites_in_the_perfect_film": 0}}, "mean_seconds_for_one_hole_on_16_vCPUs,_with_the_last_two_starting_from_r²SCAN's_orbitals": {"the start in PBEsol": 230, "r²SCAN": 391, "LAK": 454, "HSE06": 2418}, "run_times": ["r²SCAN ground state, with core levels and field gradients, in VASP, 2 runs (174 to 176 atoms): 559 to 749 s each on 16 vCPUs (AMD EPYC, Intel Xeon).", "single points with a core hole in r²SCAN, then LAK, then HSE06, in VASP, 2 runs (176 atoms): 3,300 to 3,689 s each on 16 vCPUs (AMD EPYC).", "LAK ground state, with core levels and field gradients, in VASP (176 atoms): 775 s on 16 vCPUs (Intel Xeon).", "HSE06 ground state, with core levels and field gradients, in VASP (176 atoms): 3,065 s on 16 vCPUs (AMD EPYC)."]}